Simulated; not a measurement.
{"formula": "Ca3Mn2N4", "space_group": "Pnna", "property": "relaxed structure and formation energy", "method": {"name": "r²SCAN", "program": "dft", "known_error": "On compounds other than oxides and halides in our tests, it missed measured formation enthalpies by 0.06 eV per atom and volumes by 1.6% on average. Its competing phases and elements may have used any of our builds. Put on one zero, their energies agreed within 0.13 meV per atom in nine of ten, but about one magnetic run in fifty ended in another state."}, "notes": ["A learned potential took the relaxation's first steps, and DFT finished it. No distortion of lower symmetry was looked for, except any that an order of spins or orbitals brings, so the crystal may be unstable against one.", "The hull is built from a list of measured and predicted phases of these elements, in the same method. Most of those were relaxed by a learned potential and then loosely by DFT, which in a few left the potential's cell as it was.", "In our tests the cohesive energies of 22 transition metals missed by 0.4 eV per atom on average, and a compound carries its elements' errors in proportion.", "A label such as Ca1 counts that element's sites, in the structure's order.", "The formation energy is relative to fcc Ca, antiferromagnetic δ-Mn (lower in r²SCAN than its usual form) and N₂ molecules.", "Its gap is called direct or indirect in the zone of the magnetic cell, which is twice as large as the crystal's primitive cell and folds its bands.", "r²SCAN can choose the wrong magnetic order, or give one to a crystal that really has none."], "caution": "Some of these results are doubtful; see the notes after them.", "structure": {"cell": {"a": 5.605, "b": 9.701, "c": 9.024}, "sites": [["Ca", "4c", 0.25, 0, 0.0992], ["Ca", "8e", 0.1107, 0.1562, 0.4152], ["Mn", "4c", 0.25, 0, 0.7667], ["Mn", "4d", 0.6363, 0.25, 0.25], ["N", "8e", 0.0018, 0.0816, 0.6627], ["N", "8e", 0.1254, 0.64, 0.6229]], "relaxed_in": "r²SCAN", "before_relaxation": {"source": "a calculated one from the Materials Project", "space_group": "Pnna", "cell": {"a": 5.641, "b": 9.621, "c": 9.059}, "sites": [["Ca", "4c", 0.25, 0, 0.0971], ["Ca", "8e", 0.1165, 0.156, 0.4171], ["Mn", "4c", 0.25, 0, 0.766], ["Mn", "4d", 0.6521, 0.25, 0.25], ["N", "8e", 0.0046, 0.0851, 0.6639], ["N", "8e", 0.1218, 0.6422, 0.6237]]}}, "values": {"formation_energy_eV_per_atom": -0.942, "energy_above_hull_meV_per_atom": 19, "cohesive_energy_eV_per_atom": 4.48, "band_gap_eV": 0.43, "gap_is_direct": false, "least_direct_gap_eV": 0.49, "density_g_per_cm3": 3.87, "volume_Å3_per_atom": 13.63, "magnetic_order": "antiferromagnetic", "kind_of_order_is_decided_in_this_method": true, "net_moment_μB_per_formula_unit": 0.0, "dimensions_of_bonding": 3, "is_polar": false, "nearest_neighbours_Å": {"Mn–N": 1.82, "Ca–N": 2.4}, "neighbours": {"Ca1": "6 N (2 at 2.51, 2 at 2.52 and 2 at 2.69 Å)", "Ca2": "6 N (4 at 2.40 to 2.49 and 2 at 2.96 to 3.10 Å) and 1 Mn at 3.01 Å [1 more N at 3.56 Å]", "Mn1": "4 N (2 at 1.82 and 2 at 1.86 Å) and 2 Mn at 2.51 Å [MnN₄ tetrahedron, angles 104 to 119°]", "Mn2": "4 N (2 at 1.96 and 2 at 2.06 Å) and 2 Mn at 2.51 Å [MnN₄, with angles of 92, 99, 117 and 135°]", "N1": "2 Mn at 1.86 and 1.96 Å (82° apart) and 4 Ca at 2.41 to 2.69 Å", "N2": "2 Mn at 1.82 and 2.06 Å (80° apart) and 5 Ca (3 at 2.40 to 2.52 and 2 at 2.96 to 3.10 Å)"}, "shortest_distances_of_other_pairs_Å": {"Ca–Mn": 3.0, "Ca–Ca": 3.19}, "lowest_mixture_of_other_formulas": [{"formula": "Ca3MnN3", "space_group": "Cmcm", "share_of_atoms": 0.583, "formation_energy_eV_per_atom": -1.044, "structure_is_from": "the Materials Project"}, {"formula": "CaMn4N4", "space_group": "I4/m", "share_of_atoms": 0.25, "formation_energy_eV_per_atom": -0.755, "structure_is_from": "our own calculations"}, {"formula": "Ca2MnN3", "space_group": "P-1", "share_of_atoms": 0.167, "formation_energy_eV_per_atom": -0.981, "structure_is_by_analogy": true}], "energy_above_that_mixture_meV_per_atom": 19}, "notes_on_the_results": {"notes": ["Through its 6 N, Ca1 shares faces with 2 Ca, edges with 4 Ca and 3 Mn, and corners with 8 Ca (Ca–N–Ca 119 to 163°) and 6 Mn. Through its 6 N, Ca2 shares a face with 1 Ca, edges with 6 Ca and 3 Mn, and corners with 6 Ca (Ca–N–Ca 119 to 163°) and 6 Mn. Through its 4 N, Mn1 shares edges with 5 Ca and 2 Mn, and corners with 8 Ca. Through its 4 N, Mn2 shares edges with 4 Ca and 2 Mn, and corners with 10 Ca.", "Another structure of this formula, one from the Materials Project in space group C2/c, lies 51 meV per atom above the crystal.", "Without a U, the gap in r²SCAN of a compound with moments on an open d shell can be several times too narrow."]}, "run_times": {"relaxation_and_ground_state": ["The learned potential PET-OMat, first guess at the structure, which DFT may not use (36 atoms): 9 s on 4 vCPUs (AMD EPYC).", "r²SCAN single point, 49 runs (spin-polarised): from 18 s (36 atoms, 24 k-points) to 1.9 min (72 atoms, 90 k-points) on 16 vCPUs, summing to 38 min.", "r²SCAN relaxation (36 atoms, 54 k-points, spin-polarised, 8 steps): 4.5 min on 16 vCPUs (AMD EPYC).", "r²SCAN relaxation, 2 runs (36 atoms, spin-polarised): 31 s (90 k-points, 3 steps) and 48 s (54 k-points, 5 steps) on 16 vCPUs (AMD EPYC).", "r²SCAN single point with band energies, 3 runs (72 atoms, 90 k-points, spin-polarised): from 2.5 min (bands at 30 k-points) to 3.8 min (bands at 75 k-points) on 16 vCPUs, summing to 9.4 min.", "Together these used 14 vCPU-hours."]}}